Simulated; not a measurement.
{"formula": "HgRhF6", "space_group": "R-3", "property": "electric field gradients and quadrupole couplings", "method": {"name": "r²SCAN", "program": "dft", "known_error": "These runs use the DFT code's usual PAW data, as the ground state did."}, "notes": ["The gradients are for atoms at rest. Vzz is the tensor's principal value of largest size. A coupling is the size of eQVzz/h, for the isotope's tabulated quadrupole moment Q (Stone, IAEA, INDC(NDS)-0833, 2021).", "Spin–orbit coupling is left out, which can move the gradients at and beside Hg. In our tests it moved some heavy elements' by next to nothing, and Bi's in Bi₂Se₃ by over half.", "We haven't compared a gradient at Hg with measurement, so the known error doesn't cover it.", "The gradients are those of the magnetic state, whose order, uneven filling of the orbitals or slight distortion can give a site a gradient or an asymmetry that the structure's symmetry forbids. Where it makes a site's atoms differ, the largest is given. An NQR line leaves out the hyperfine field of that order, which would split it.", "The remaining notes are on the crystal's structure and ground state.", "The ground state's two gaps alone don't show whether spin–orbit coupling has inverted the bands.", "The magnetic orders were compared without spin–orbit coupling, which is strong on Rh, and can change which is lowest.", "r²SCAN can choose the wrong magnetic order, or give one to a crystal that really has none."], "caution": "The crystal's structure or ground state is in some doubt; see the notes after the results.", "structure": {"cell": {"a": 5.146, "c": 14.646}, "sites": [["Hg", "3a", 0, 0, 0], ["Rh", "3b", 0, 0, 0.5], ["F", "18f", 0.0202, 0.3784, 0.0899]], "relaxed_in": "r²SCAN", "starting_structure": "a calculated one from the Materials Project"}, "values": {"sites": {"Hg": {"Vzz_1e21_V_per_m2": -1.68, "asymmetry": 0.02, "Vzz_axis": "along c", "isotope": "201Hg", "quadrupole_coupling_size_MHz": 15.7, "highest_NQR_line_MHz": 7.85}, "Rh": {"Vzz_1e21_V_per_m2": 24.2, "asymmetry": 0.02}, "F": {"Vzz_1e21_V_per_m2": 17.2, "asymmetry": 0.16}}}, "ground_state": {"method": "r²SCAN", "program": "dft", "energy_above_hull_meV_per_atom": 0, "magnetic_order": "antiferromagnetic", "kind_of_order_is_decided_in_this_method": false}, "notes_on_the_results": {"notes": ["The remaining notes are on the crystal's structure and ground state.", "The magnetic order is undecided, since the lowest states are too close to rank with confidence.", "The gap depends on the order: in r²SCAN and on the same k-points, another state, with a net moment of 1.0 μB per formula unit, has a gap that is 0.10 eV narrower.", "Without a U, the gap in r²SCAN of a compound with moments on an open d shell can be several times too narrow."]}, "run_times": {"this_property": ["r²SCAN single point with electric field gradients (16 atoms, 256 k-points, spin-polarised): 29 s on 16 vCPUs (Intel Xeon)."]}}